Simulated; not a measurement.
{"formula": "Ga2GeS", "space_group": "I-42d", "property": "electric field gradients and quadrupole couplings", "method": {"name": "r²SCAN", "program": "dft", "known_error": "In our tests on 74 crystals, 83 quadrupole couplings of various elements lay typically 10% from the measured ones, and within 25% four times in five, though small ones can be far off."}, "notes": ["The gradients are for atoms at rest. Vzz is the tensor's principal value of largest size. A coupling is the size of eQVzz/h, for the isotope's tabulated quadrupole moment Q (Stone, IAEA, INDC(NDS)-0833, 2021).", "The remaining notes are on the crystal's structure and ground state.", "The gap in r²SCAN is typically 20 to 30% too narrow, by our tests."], "structure": {"cell": {"a": 5.582, "c": 11.331}, "sites": [["Ga", "8d", 0.2438, 0.25, 0.125], ["Ge", "4a", 0, 0, 0], ["S", "4b", 0, 0, 0.5]], "relaxed_in": "r²SCAN", "starting_structure": "a calculated one from the Alexandria database"}, "values": {"sites": {"Ga": {"Vzz_1e21_V_per_m2": -14.3, "asymmetry": 0.41, "Vzz_axis": "at 34° to its shortest bond (to Ge)", "isotope": "69Ga", "quadrupole_coupling_size_MHz": 59.3, "highest_NQR_line_MHz": 30.5}, "Ge": {"Vzz_1e21_V_per_m2": -0.55, "asymmetry": 0.0, "isotope": "73Ge", "quadrupole_coupling_size_MHz": 2.61, "highest_NQR_line_MHz": 0.435}, "S": {"Vzz_1e21_V_per_m2": 1.09, "asymmetry": 0.0, "isotope": "33S", "quadrupole_coupling_size_MHz": 1.82, "highest_NQR_line_MHz": 0.911}}}, "ground_state": {"method": "r²SCAN", "program": "dft", "energy_above_hull_meV_per_atom": 11, "magnetic_order": "none"}, "notes_on_the_results": {"notes": ["By Löwdin's projections, Ga's p orbital along the axis of Vzz holds 0.75 electrons, and the two across it 0.49 each on average. These counts move charge from anions to cations, so they compare only between sites with like neighbours, and to about 0.03 electron. In our tests such counts followed large changes of a gradient, but not always those of about 10%."]}, "run_times": {"this_property": ["r²SCAN single point with electric field gradients (8 atoms, 245 k-points): 8 s on 4 vCPUs (AMD EPYC).", "r²SCAN single point (8 atoms, 245 k-points): 12 s on 4 vCPUs (AMD EPYC).", "Together these used 80 vCPU-seconds."]}}